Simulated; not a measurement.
{"material": "amorphous SiO₂/largely crystalline HfO₂ with an oxide layer of Sr, at 10.9×10¹⁴ cations/cm²", "family": "thinner and thicker dipole layers between amorphous silica and largely crystalline hafnia", "design": {"dopant": "Sr", "codopant": null, "share": 50, "cations": 12}, "added_cations_1e14_per_cm2": {"Sr": 10.88}, "method": "Learned potentials made this structure. NEP89 quenched the two films, and PET-MAD relaxed them, and then, with every mass set to 25 u, melted the middle of the stack at 5000 K, held it at 3200 K for 4.5 ps, cooled it to 1400 K in 9 ps and then to 100 K, and relaxed it. r²SCAN at 500 eV (PAW, Γ point, dipole correction) then relaxed it for up to 12 steps, towards 0.12 eV/Å. Atoms tagged 0 stayed where the potentials put them, and those tagged 2 moved as one body. The undoped stacks' and crystalline oxides' values were calculated beforehand in the DFT code, with the same PAW files. A threshold shift is the vacuum step of a blank, which is the same stack with a layer of HfO₂, less this stack's. The blank's layer has as many cations as this one. What HSE06 adds to the blank is taken from a blank with eight. No cell was tested for whether bonds still join the silica to the hafnia.", "check_against_measurements": "At this dose the method failed its check. With La, Al and Y, mean shifts from the blank were 0.37 V off, where predicting no shift gives 0.29, though the three came out in the measured order. From the stack with no layer, which wasn't the check's zero, they were 0.20 V off. The measured values were interpolated or scaled from other doses, and the other elements and quantities are unchecked at this one. Measured with Sr alone, in other stacks: the most negative of five caps of unknown dose (Kirsch et al., Applied Physics Letters, 2008), whose shifts were 0.25 to 0.6 V in size (Sivasubramani et al., VLSI Symposium 2007).", "limits": "There is no silicon channel, gate metal or fixed charge, and the layer was put at the interface by hand. The potentials have no explicit long-range electrostatics. PET-MAD's energies favour large dipoles more than r²SCAN's do, so it probably exaggerates differences between layers. The slab's free faces can set its gap. The melt's height is fixed by an assumed volume for each oxide, which the added thickness mostly repeats.", "note": "This is one small glass. Its step scatters from glass to glass by 0.6 to 1.2 V, depending on the layer, so only the mean of many is a prediction. A state's shares are as the DFT code divides it among the atoms, and another division would give other shares.", "zero_of_the_shifts": "The blank only adds HfO₂ to HfO₂, which should shift nothing, yet its vacuum step lies 0.41 ± 0.05 V from that of the stack with no layer, for an unknown cause. So the zero of these shifts is unsure by about that much, and those from the blank were mostly more negative than the measured ones.", "threshold_shift_of_all_cells_V": {"mean": -1.608, "standard_error": 0.092, "cells": 128, "mean_from_the_stack_with_no_layer": -1.198}, "r2SCAN": {"vacuum_step_hafnia_less_silica_eV": 0.138, "slab_gap_eV": 3.387, "highest_filled_state_shares": {"O": 0.92, "Si": 0.01, "Hf": 0.0, "Sr": 0.07}, "lowest_empty_state_shares": {"O": 0.61, "Si": 0.18, "Hf": 0.03, "Sr": 0.19}, "threshold_shift_V": -1.97, "largest_force_left_eV_per_angstrom": 0.96, "dopants": {"Sr": {"effective_coordination_number": 5.25, "oxygen_bond_angstrom": 2.515, "share_of_its_oxygens_on_Si": 0.6, "share_of_its_oxygens_on_Hf": 0.4}}, "Si_O_Si_bridges": 39, "oxygens_on_one_Si": 17, "O_O_bonds": 0}, "structure_from_the_learned_potentials": {"cell_angstrom": [10.5, 10.5, 31.0], "elements": "O Si O Si O O O Si Si Si Si O O O O O O O Si O O O O O O O O Si Si O O O Si Si Si Si O O O O O Si O Si Si O O Si O O O Si Si Si O O Si O O O O O O O O O O Si Si O O Si O O O Hf Hf O O O O Hf Hf O O Hf O O O Hf Hf O Hf O O O O O O Hf Hf Hf O Hf Hf O O O O O O O O O Hf Hf Hf O O O O Hf Hf O O O Hf O O Hf O Hf Hf O Hf O O O O Hf O O O O Sr O Sr Sr O O O O O O Sr Sr O O O Sr O Sr Sr Sr Sr Sr O Sr", "tags": "000111001000100001110011001000101100001100001110000111111100111110111110122111221122221221111121112222111211111111122221222222111121212122122222111111111111111111111111", "positions_angstrom": [[5.39, 8.342, 6.099], [2.246, 3.444, 6.183], [2.34, 6.485, 8.167], [3.841, 8.032, 11.47], [8.491, 3.287, 11.162], [8.689, 7.037, 16.211], [1.194, 2.421, 5.465], [0.856, 8.887, 6.681], [7.553, 3.293, 9.919], [4.861, 2.137, 6.797], [2.404, 6.354, 6.538], [0.125, 1.775, 7.79], [9.435, 8.281, 11.616], [1.341, 10.381, 6.244], [5.27, 7.155, 8.415], [6.27, 3.005, 6.809], [5.158, 4.375, 8.658], [3.49, 3.596, 10.588], [10.084, 8.326, 13.162], [5.825, 7.764, 14.338], [3.773, 2.955, 5.89], [7.704, 4.504, 8.693], [0.264, 1.186, 14.807], [1.126, 8.62, 13.328], [3.962, 6.274, 6.169], [1.108, 8.76, 8.279], [2.574, 7.809, 10.432], [6.443, 4.4, 7.662], [5.823, 9.786, 6.713], [7.312, 9.922, 6.124], [7.112, 7.12, 12.104], [1.628, 7.661, 5.943], [3.782, 4.732, 16.378], [7.868, 0.5, 9.455], [0.986, 2.712, 8.77], [5.941, 8.342, 9.27], [6.418, 5.698, 6.67], [5.719, 9.681, 8.341], [3.694, 9.099, 12.626], [9.711, 6.817, 13.766], [4.353, 1.982, 8.349], [0.433, 1.247, 6.287], [5.031, 0.62, 6.239], [8.786, 10.09, 6.676], [9.898, 6.345, 15.378], [5.099, 8.614, 10.593], [4.465, 6.671, 12.237], [1.553, 7.498, 9.18], [9.752, 8.802, 6.414], [9.444, 0.815, 5.825], [1.853, 4.984, 5.848], [2.02, 3.272, 11.296], [10.45, 5.201, 10.361], [5.901, 6.696, 13.135], [9.206, 9.482, 13.929], [2.236, 2.725, 12.761], [9.493, 0.188, 15.049], [5.982, 2.938, 10.465], [0.121, 3.906, 9.418], [8.699, 10.322, 8.292], [7.49, 7.867, 9.661], [6.301, 5.223, 13.677], [9.655, 4.721, 15.27], [8.999, 5.793, 10.925], [1.522, 2.112, 10.197], [2.088, 3.343, 7.782], [0.336, 6.612, 9.682], [8.281, 7.318, 11.007], [4.644, 3.141, 9.53], [7.79, 1.99, 8.948], [7.365, 10.475, 10.798], [5.295, 6.881, 6.813], [8.39, 9.173, 19.723], [7.684, 0.518, 25.531], [7.355, 9.268, 23.717], [4.536, 5.777, 21.393], [7.166, 0.486, 20.03], [0.68, 7.533, 21.949], [10.124, 0.522, 25.48], [4.827, 9.274, 23.521], [3.192, 9.183, 19.713], [7.206, 7.428, 20.132], [0.993, 4.018, 24.006], [2.433, 4.016, 25.532], [4.874, 7.522, 25.479], [8.829, 5.768, 25.106], [5.96, 3.992, 21.929], [7.683, 4.018, 25.535], [2.106, 2.268, 23.718], [9.898, 2.293, 21.323], [4.581, 7.879, 18.264], [4.438, 9.231, 16.939], [7.23, 4.02, 20.359], [3.315, 1.826, 19.565], [2.434, 0.517, 25.532], [3.439, 6.442, 19.577], [5.945, 5.661, 19.969], [8.7, 0.529, 21.468], [7.356, 2.269, 23.719], [3.578, 5.767, 25.107], [3.579, 9.266, 25.106], [6.243, 4.019, 24.007], [0.635, 6.208, 19.743], [9.886, 5.741, 21.347], [9.732, 9.266, 21.397], [2.106, 9.268, 23.718], [2.611, 3.864, 17.1], [5.985, 7.526, 21.828], [4.148, 6.288, 16.889], [0.646, 4.015, 21.725], [8.672, 4.013, 21.717], [3.41, 7.55, 21.853], [3.522, 4.052, 21.274], [8.703, 7.488, 21.585], [4.498, 2.272, 21.323], [0.992, 0.518, 24.007], [8.829, 2.268, 25.108], [10.124, 4.023, 25.476], [10.078, 2.275, 23.522], [6.531, 7.479, 18.07], [7.684, 7.518, 25.532], [0.993, 7.518, 24.004], [8.829, 9.268, 25.107], [2.433, 7.516, 25.53], [10.077, 9.277, 23.52], [10.077, 5.776, 23.521], [4.561, 9.277, 21.459], [0.72, 0.535, 21.872], [5.913, 2.363, 19.881], [1.98, 7.598, 20.407], [2.106, 5.766, 23.718], [1.963, 0.468, 20.232], [6.243, 7.518, 24.006], [8.432, 5.695, 19.778], [6.242, 0.517, 24.006], [8.425, 2.386, 19.747], [7.356, 5.767, 23.72], [10.124, 7.523, 25.477], [3.383, 0.477, 21.7], [3.578, 2.267, 25.108], [4.828, 2.273, 23.524], [4.873, 4.022, 25.479], [4.874, 0.519, 25.478], [4.827, 5.776, 23.522], [1.256, 3.533, 15.018], [0.568, 1.892, 19.656], [10.124, 8.028, 17.878], [2.981, 7.454, 14.784], [4.561, 1.13, 14.024], [1.032, 4.635, 11.494], [8.056, 0.94, 15.148], [0.822, 6.79, 15.973], [0.671, 9.235, 19.893], [7.002, 0.621, 18.046], [4.798, 1.627, 17.499], [7.057, 9.304, 16.372], [5.937, 0.472, 21.765], [3.286, 4.939, 14.82], [5.162, 3.85, 16.412], [4.651, 3.371, 13.461], [9.658, 9.989, 16.544], [8.554, 4.555, 13.1], [6.058, 10.154, 13.008], [2.305, 0.34, 13.45], [6.652, 5.787, 16.252], [9.089, 1.675, 17.515], [5.766, 9.142, 19.833], [1.987, 4.066, 19.427]]}, "structure_after_r2SCAN": {"cell_angstrom": [10.5, 10.5, 31.0], "elements": "O Si O Si O O O Si Si Si Si O O O O O O O Si O O O O O O O O Si Si O O O Si Si Si Si O O O O O Si O Si Si O O Si O O O Si Si Si O O Si O O O O O O O O O O Si Si O O Si O O O Hf Hf O O O O Hf Hf O O Hf O O O Hf Hf O Hf O O O O O O Hf Hf Hf O Hf Hf O O O O O O O O O Hf Hf Hf O O O O Hf Hf O O O Hf O O Hf O Hf Hf O Hf O O O O Hf O O O O Sr O Sr Sr O O O O O O Sr Sr O O O Sr O Sr Sr Sr Sr Sr O Sr", "tags": "000111001000100001110011001000101100001100001110000111111100111110111110122111221122221221111121112222111211111111122221222222111121212122122222111111111111111111111111", "positions_angstrom": [[5.39, 8.342, 6.099], [2.246, 3.444, 6.183], [2.34, 6.485, 8.167], [3.741, 8.325, 11.414], [8.48, 3.3, 11.192], [8.074, 6.891, 15.932], [1.194, 2.421, 5.465], [0.856, 8.887, 6.681], [7.58, 3.306, 9.92], [4.861, 2.137, 6.797], [2.404, 6.354, 6.538], [0.125, 1.775, 7.79], [9.184, 8.277, 11.526], [1.341, 10.381, 6.244], [5.27, 7.155, 8.415], [6.27, 3.005, 6.809], [5.158, 4.375, 8.658], [3.492, 3.52, 10.596], [9.759, 8.394, 13.07], [5.846, 8.317, 13.877], [3.773, 2.955, 5.89], [7.704, 4.504, 8.693], [-0.175, 1.196, 14.663], [0.797, 8.726, 13.235], [3.962, 6.274, 6.169], [1.108, 8.76, 8.279], [2.567, 7.98, 10.341], [6.443, 4.4, 7.662], [5.823, 9.786, 6.713], [7.312, 9.922, 6.124], [6.918, 6.752, 11.906], [1.628, 7.661, 5.943], [3.131, 4.827, 16.104], [7.911, 0.53, 9.45], [0.986, 2.712, 8.77], [5.941, 8.342, 9.27], [6.418, 5.698, 6.67], [5.719, 9.681, 8.341], [3.534, 9.584, 12.342], [9.414, 6.864, 13.651], [4.353, 1.982, 8.349], [0.433, 1.247, 6.287], [5.031, 0.62, 6.239], [8.786, 10.09, 6.676], [9.423, 6.329, 15.257], [5.13, 8.67, 10.597], [4.193, 6.978, 12.274], [1.553, 7.498, 9.18], [9.752, 8.802, 6.414], [9.444, 0.815, 5.825], [1.853, 4.984, 5.848], [2.044, 3.104, 11.318], [10.486, 5.135, 10.452], [5.68, 6.932, 13.059], [8.828, 9.551, 13.731], [2.288, 2.467, 12.741], [8.895, 0.399, 14.701], [6.006, 2.913, 10.438], [0.121, 3.906, 9.418], [8.699, 10.322, 8.292], [7.46, 7.809, 9.594], [5.817, 5.53, 13.874], [9.317, 4.697, 15.083], [9.009, 5.738, 10.908], [1.516, 2.047, 10.152], [2.088, 3.343, 7.782], [0.46, 6.55, 9.836], [8.162, 7.188, 10.942], [4.653, 3.13, 9.53], [7.88, 2.018, 8.948], [7.358, 10.487, 10.756], [5.295, 6.881, 6.813], [7.227, 9.558, 19.303], [6.471, 0.874, 25.035], [6.143, 9.624, 23.222], [3.369, 6.132, 20.892], [6.046, 0.878, 19.583], [-0.505, 7.892, 21.451], [8.912, 0.879, 24.984], [3.614, 9.63, 23.026], [2.021, 9.545, 19.227], [6.058, 7.831, 19.658], [-0.22, 4.374, 23.51], [1.22, 4.373, 25.037], [3.661, 7.879, 24.984], [7.617, 6.124, 24.61], [4.757, 4.393, 21.421], [6.471, 4.374, 25.039], [0.894, 2.624, 23.223], [8.735, 2.675, 20.84], [3.472, 8.127, 17.813], [2.973, 9.145, 16.278], [6.052, 4.388, 19.887], [2.151, 2.178, 19.144], [1.221, 0.873, 25.037], [2.286, 6.813, 19.06], [4.776, 6.053, 19.416], [7.527, 0.92, 21.013], [6.143, 2.625, 23.223], [2.365, 6.123, 24.612], [2.366, 9.622, 24.61], [5.03, 4.376, 23.512], [-0.516, 6.545, 19.277], [8.717, 6.098, 20.85], [8.563, 9.631, 20.929], [0.893, 9.624, 23.222], [1.971, 3.91, 16.762], [4.8, 7.896, 21.317], [3.413, 6.363, 16.609], [-0.534, 4.367, 21.221], [7.479, 4.405, 21.239], [2.229, 7.891, 21.359], [2.339, 4.428, 20.749], [7.532, 7.824, 21.086], [3.295, 2.627, 20.85], [-0.22, 0.874, 23.511], [7.617, 2.625, 24.612], [8.912, 4.379, 24.981], [8.866, 2.631, 23.026], [5.498, 7.996, 17.556], [6.472, 7.874, 25.036], [-0.219, 7.874, 23.509], [7.616, 9.624, 24.611], [1.221, 7.873, 25.035], [8.865, 9.633, 23.025], [8.864, 6.133, 23.025], [3.382, 9.644, 20.961], [-0.476, 0.91, 21.377], [4.762, 2.711, 19.432], [0.811, 7.956, 19.927], [0.893, 6.123, 23.222], [0.788, 0.816, 19.763], [5.03, 7.874, 23.511], [7.252, 6.044, 19.214], [5.03, 0.874, 23.51], [7.279, 2.788, 19.283], [6.144, 6.123, 23.224], [8.912, 7.879, 24.981], [2.184, 0.819, 21.249], [2.366, 2.623, 24.612], [3.616, 2.63, 23.028], [3.661, 4.378, 24.983], [3.662, 0.876, 24.983], [3.614, 6.133, 23.027], [0.767, 3.443, 14.57], [-0.605, 2.24, 19.139], [9.037, 8.371, 17.482], [2.258, 7.356, 14.591], [4.408, 1.103, 14.682], [1.034, 4.459, 11.569], [7.561, 1.286, 14.343], [0.224, 6.951, 15.975], [-0.495, 9.595, 19.446], [6.006, 1.037, 17.604], [3.748, 1.889, 17.155], [5.906, 9.896, 15.886], [4.745, 0.819, 21.27], [2.726, 4.938, 14.518], [4.544, 4.002, 16.217], [4.472, 3.332, 13.782], [8.603, 10.346, 16.24], [7.985, 4.661, 13.052], [5.956, 10.479, 12.768], [2.215, 0.216, 13.965], [6.019, 5.959, 16.465], [8.178, 2.06, 17.122], [4.576, 9.506, 19.312], [0.845, 4.425, 18.879]]}, "run_times": ["melt and quench of 2 cells with the learned potential PET-MAD, 64 runs (168 atoms): 3,206 to 5,577 s each on 4 vCPUs (AMD EPYC, Intel Xeon).", "r²SCAN relaxation, 128 runs (168 atoms): 98 to 1,326 s each on 16 vCPUs (AMD EPYC, Intel Xeon).", "HSE06 single point, 4 runs (168 atoms): 426 to 1,154 s each on 16 vCPUs (AMD EPYC, Intel Xeon)."]}